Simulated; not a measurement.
{"formula": "ZnIn2Se2S2", "space_group": "P1", "property": "point defect", "of": {"defect": "N on S's site", "site": ["S", "1a", 0.3499, 0.3689, 0.2528]}, "method": {"name": "DD-RSH-CAM supercell at one k-point, with the atoms held where r²SCAN+rVV10 left them after a search in PBEsol, and corrected for its size", "program": "VASP 6.6.1, with our DFT code for the band gap and the permittivities, and pydefect 0.10.1 for the correction", "known_error": "Four deep acceptors' levels were 0.4 to 1.2 eV deeper than measured."}, "notes": ["Charges from +3 to −1 were calculated, in a supercell of 49 atoms whose images lie 10.5 Å apart. There, at one mean-value k-point, away from Γ, VASP relaxed 21 defect structures with PBEsol, and then, with r²SCAN+rVV10, the best at each charge that the defect held. A relaxation stops, often at its first step in the second functional, once it is predicted to gain under 4 meV more in the first or 8 meV in the second, and that gain is counted. One that runs out of steps may have up to 50 meV left. The size correction (after Kumagai and Oba) uses a static permittivity of 9.3 to 10.2 by axis. Of two sites it is on the one that is lowest at a charge of −1, by 0.02 eV in PBEsol. Its other charges were started only there, and on another site its levels may differ.", "Only the nearest neighbours are listed, so longer bonds may be left out.", "The remaining notes are on the crystal's structure and ground state.", "The gap in r²SCAN+rVV10 is typically 20 to 30% too narrow, by our tests."], "caution": "Some of these results are doubtful; see the notes after them.", "values": {"host_band_gap_eV": 2.62, "stable_charges": null, "transition_levels": [{"charges": "+2/0", "above_valence_band_eV": null, "below_conduction_band_eV": null}, {"charges": "0/-1", "above_valence_band_eV": 1.66, "below_conduction_band_eV": 0.96}]}, "structure": {"cell": {"a": 5.554, "b": 5.603, "c": 6.878, "alpha": 113.34, "beta": 113.83, "gamma": 89.97}, "sites": [["Zn", "1a", 0, 0, 0], ["In", "1a", 0.5019, 0.4864, 0.0034], ["In", "1a", 0.7421, 0.2404, 0.5018], ["Se", "1a", 0.1322, 0.6447, 0.7328], ["Se", "1a", 0.9236, 0.8591, 0.2698], ["S", "1a", 0.3499, 0.3689, 0.2528], ["S", "1a", 0.6189, 0.0925, 0.7507]], "relaxed_in": "r²SCAN+rVV10", "starting_structure": "a calculated one from the Open Quantum Materials Database"}, "ground_state": {"method": "r²SCAN+rVV10", "program": "our DFT code", "energy_above_hull_meV_per_atom": 18, "magnetic_order": "none"}, "notes_on_the_results": {"notes": ["VASP then ran DD-RSH-CAM on five of the defect's structures and on the perfect cell, with the atoms held. Those are the states that were stable in r²SCAN or might become so, and the hybrid hasn't tested any other charge. The valence-band top is the perfect cell's highest level, moved by r²SCAN's step from its k-point to the true top, and the gap of 2.6 eV is DD-RSH-CAM's by our DFT code. DD-RSH-CAM's share of exact exchange falls from 100% at short range to 16% at long range, which is the inverse of the crystal's electronic permittivity, and is half way between at 0.4 Å.", "At a charge of +1 it was run only without spin, between two states that have spin. So a lower state there may have been missed, and the level that skips it isn't settled.", "As the Fermi level rises through the gap, the defect's charge seems to go from +2 to 0, then −1. (+2/0) isn't settled, and came out 0.19 eV above the valence-band top and 2.43 eV below the conduction-band bottom. It takes more than one electron at once (negative U), and there the charge +1 lies 0.76 eV higher. (0/−1) lies 1.66 eV above the valence-band top and 0.96 eV below the conduction-band bottom.", "Counting from the valence-band top, the study from r²SCAN+rVV10's energies, in HSE06's gap of 2.2 eV, has (0/−1) at 1.04 eV. That puts (0/−1) 1.14 eV below HSE06's conduction-band bottom.", "At a charge of −1, it has 1 Zn at 1.93 Å and 2 In at 2.08 Å, where S had 1 Zn at 2.34 Å and 2 In at 2.48 Å, and lies 0.3 Å off the site. At a charge of 0, with one unpaired electron and 83% of the atoms' spin on one N, it has 1 Zn at 1.97 Å and 2 In at 2.15 Å, where S had 1 Zn at 2.34 Å and 2 In at 2.48 Å, and lies 0.6 Å off the site. At a charge of +2, with one unpaired electron and 67% of the atoms' spin on one N, it has 1 S at 1.66 Å and 2 In at 2.21 to 2.25 Å, where S had 1 Zn at 2.34 Å and 2 In at 2.48 Å (of which 1 Zn is now 4.50 Å away), and lies 1.4 Å off the site, and one S atom has moved 1.2 Å towards the defect's site.", "At a charge of +3, DD-RSH-CAM leaves a force of 1.6 eV/Å, net of any in the perfect cell, on an atom of a localised state that misses being stable by 0.11 eV, so that state might gain up to some tenths of an eV by relaxing.", "That near the valence-band top, and at so high a charge, (+2/0) may not lie in the gap at all, given the error of the correction for the cell's size."]}, "run_times": {"this_property": ["Our DFT code, r²SCAN DFPT permittivity and Born charges with their ground state (7 atoms, 96 k-points, 294-point k-mesh for the density and further k-points of its own for the field's response): 67 s on 16 vCPUs (AMD EPYC).", "Our DFT code, RPA@r²SCAN dielectric matrix at one q-point with its ground state (7 atoms, 4 k-points, 736 empty bands, 150 eV screening cutoff): 31 s on 16 vCPUs (Intel Xeon).", "Our DFT code, DD-RSH-CAM single point (7 atoms, 4×4×4 k-mesh): 70 s on 16 vCPUs (Intel Xeon).", "Our DFT code, r²SCAN single point (7 atoms, 4×4×4 k-mesh): 13 s on 4 vCPUs (AMD EPYC).", "Our DFT code, r²SCAN single point (7 atoms, 294 k-points): 16 s on 16 vCPUs (AMD EPYC).", "Our DFT code, r²SCAN single point with band energies (7 atoms, 4×4×4 k-mesh, bands at 202 k-points): 14 s on 16 vCPUs (AMD EPYC).", "Our DFT code, r²SCAN single point with band energies (7 atoms, 4×4×4 k-mesh, bands at 7 k-points): 12 s on 4 vCPUs (AMD EPYC).", "Our DFT code, HSE06 single point (7 atoms, 4×4×4 k-mesh): 50 s on 16 vCPUs (AMD EPYC).", "Our DFT code, r²SCAN single point with band energies (7 atoms, 150 k-points, bands at 4 k-points): 27 s on 4 vCPUs (Intel Xeon).", "Our DFT code, r²SCAN DFPT Γ-point phonons, permittivity and Born charges with their ground state (7 atoms, 96 k-points, 294-point k-mesh for the density and further k-points of its own for the field's response): 85 s on 16 vCPUs (AMD EPYC).", "pydefect, finite-size charge corrections, 26 runs: 2 to 3 s each on 4 vCPUs, summing to 57 s.", "Its runs, timed or not, include those on the perfect crystal, and the semilocal search for the defect's structures."]}}